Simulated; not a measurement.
{"formula": "Ni2P2Se3S3", "space_group": "P1", "property": "Bader charges", "method": {"name": "r²SCAN+rVV10, with Bader's analysis of the density", "program": "our DFT code", "known_error": "In our tests on over 100 crystals, our DFT code's and VASP's mean charges of an element differed by 0.01 e in the median, and by about 0.3 e at most, in perchlorates, where our DFT code's match a calculation with all the electrons."}, "notes": ["Sites are numbered by element in the order of the structure's list, and are given only where an element's atoms differ by 0.05 e or more.", "A Bader charge is not an oxidation state: in a salt it's usually smaller, and in an alloy it also counts how the atoms share the space.", "Our own script averages the atoms' charges, and gives any maximum of the density on a bond between two like atoms of a non-metal or metalloid to those atoms.", "The remaining notes are on the crystal's structure and ground state.", "Without a U, the gap in r²SCAN+rVV10 of a compound with moments on an open d shell can be several times too narrow.", "r²SCAN+rVV10 can choose the wrong magnetic order, or give one to a crystal that really has none."], "structure": {"cell": {"a": 5.939, "b": 5.971, "c": 6.772, "alpha": 81.47, "beta": 73.55, "gamma": 60.52}, "sites": [["Ni", "1a", 0, 0, 0], ["Ni", "1a", 0.3332, 0.3441, 0.0014], ["P", "1a", 0.6251, 0.6572, 0.1618], ["P", "1a", 0.7108, 0.6722, 0.827], ["Se", "1a", 0.0968, 0.3228, 0.7473], ["Se", "1a", 0.2447, 0.0108, 0.2477], ["Se", "1a", 0.7422, 0.0269, 0.7486], ["S", "1a", 0.3914, 0.6734, 0.7688], ["S", "1a", 0.5988, 0.3244, 0.2279], ["S", "1a", 0.9367, 0.664, 0.2277]], "relaxed_in": "r²SCAN+rVV10", "starting_structure": "a calculated one from the Alexandria database"}, "values": {"mean_charges_e": {"Ni": 0.77, "P": 0.77, "Se": -0.33, "S": -0.69}, "charges_of_unlike_sites_e": {"P1": 0.9, "P2": 0.64}, "mean_basin_volumes_Å3": {"Ni": 11.1, "P": 12.9, "Se": 26.5, "S": 24.3}}, "ground_state": {"method": "r²SCAN+rVV10", "program": "our DFT code", "energy_above_hull_meV_per_atom": 5, "magnetic_order": "antiferromagnetic"}, "run_times": {"this_property": ["Our DFT code, r²SCAN+rVV10 single point with Bader charges (20 atoms, 100 k-points, spin-polarised): 74 s on 16 vCPUs (AMD EPYC)."]}}